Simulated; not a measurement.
{"formula": "Ag2ThBr8", "space_group": "C2/m", "property": "spin–orbit splittings at the band edges", "method": {"name": "r²SCAN with spin–orbit coupling", "program": "dft", "known_error": "In our tests on 11 semiconductors with no atom heavier than tellurium, r²SCAN's split-off energies were typically 5% under the measured ones (in Carrier and Wei, arXiv:cond-mat/0403409), while its gaps are usually too narrow, and its spin splittings have had only one test against measurement (Sakano et al., arXiv:1205.3005)."}, "notes": ["The bands, and so the gap, were made self-consistent with spin–orbit coupling, with no atom moved.", "The crystal has an inversion, which with time reversal keeps every level twofold, so no band's spins are split.", "Coordinates of k are in the reciprocal axes of the conventional cell.", "The remaining notes are on the crystal's structure and ground state.", "The gap of a halide in r²SCAN+rVV10 is typically 25 to 35% too narrow, by our tests."], "structure": {"cell": {"a": 10.885, "b": 10.73, "c": 6.936, "beta": 111.57}, "sites": [["Ag", "4i", 0.1457, 0, 0.604], ["Th", "2a", 0, 0, 0], ["Br", "4i", 0.2568, 0, 0.3273], ["Br", "4i", 0.4276, 0, 0.826], ["Br", "8j", 0.0848, 0.1918, 0.7952]], "relaxed_in": "r²SCAN+rVV10", "starting_structure": "a calculated one from the Alexandria database"}, "values": {"r²SCAN_gap_without_the_coupling_eV": 1.83, "r²SCAN_gap_with_the_coupling_eV": 1.8, "valence_top_at": "zone-boundary point k = (0.5, 0.5, 0)", "conduction_bottom_at": "near k = (0.46, 0, 0.02)", "valence_spin_splitting_meV": 0, "valence_spin_splitting_coefficient_α_eV_Å": 0, "conduction_spin_splitting_meV": 0, "conduction_spin_splitting_coefficient_α_eV_Å": 0}, "ground_state": {"method": "r²SCAN+rVV10", "program": "dft", "energy_above_hull_meV_per_atom": 84, "magnetic_order": "none"}, "notes_on_the_results": {"notes": ["Without the coupling, neither edge is a threefold level that lies clear of the other bands, so no split-off energy is given."]}, "run_times": {"this_property": ["r²SCAN single point, 2 runs (11 atoms): 9 s (36 k-points) and 39 s (120 k-points) on 4 vCPUs.", "r²SCAN single point with band energies (11 atoms, 36 k-points, bands at 49 k-points): 5 s on 16 vCPUs (AMD EPYC).", "r²SCAN single point with band energies (11 atoms, 36 k-points, bands at 37 k-points): 14 s on 4 vCPUs (Intel Xeon).", "r²SCAN+SOC single point with band energies (11 atoms, 36 k-points, with a search for the band edges over many further k-points): 10 s on 16 vCPUs (AMD EPYC).", "Together these used 8.1 vCPU-minutes."]}}